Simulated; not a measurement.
{"formula": "SmAu2Si2", "space_group": "I4/mmm", "property": "plasma frequency and Fermi velocity", "method": {"name": "r²SCAN", "program": "Our DFT code and BoltzTraP2 26.3.1", "known_error": "In our tests on 28 metals, its plasma frequencies missed the measured ones by 13% in the median and were mostly too high, most of all in the magnets Fe and FeSn, at 1.7 and 2.6 times the measured."}, "notes": ["BoltzTraP2 interpolated the bands from 180 irreducible k-points. The sums over the Fermi surface are at 300 K, without spin–orbit coupling. The plasma frequency is Drude's, unscreened. All electrons are taken to have one mean free path λ, which isn't calculated. Correlations that make electrons heavier are left out.", "The remaining notes are on the crystal's structure and ground state.", "Sm is calculated as trivalent, with its 4f electrons held in the core, so their moment and levels are left out. Its PAW file is pslibrary's, regenerated with an added f projector that was set by agreement with VASP.", "The ground state's values with spin–orbit coupling are our DFT code's without it, plus the changes that VASP finds in r²SCAN, since our DFT code can't add it with our PAW files that hold 4f electrons in the core."], "structure": {"cell": {"a": 4.28, "c": 10.207}, "sites": [["Sm", "2a", 0, 0, 0], ["Au", "4d", 0, 0.5, 0.25], ["Si", "4e", 0, 0, 0.3866]], "relaxed_in": "r²SCAN", "starting_structure": "a calculated one from the Materials Project"}, "values": {"plasma_frequency_eV": 5.09, "rms_fermi_velocity_1e5_m_per_s": 8.8, "resistivity_times_mean_free_path_1e-16_ohm_m2": 17.1, "lowest_plasma_frequency_eV": 4.99, "highest_plasma_frequency_eV": 5.14, "resistivity_times_mean_free_path_along_best_axis_1e-16_ohm_m2": 16.0, "resistivity_times_mean_free_path_along_worst_axis_1e-16_ohm_m2": 17.8}, "ground_state": {"method": "r²SCAN", "program": "our DFT code", "energy_above_hull_meV_per_atom": 0, "magnetic_order_without_4f_moments": "none"}, "notes_on_the_results": {"notes": ["The plasma frequency is 5.14 eV in the ab plane and 4.99 along c, with a root mean square of 5.09.", "The resistivity times λ is 17.8 × 10⁻¹⁶ Ω m² in the ab plane and 16.0 along c, with a harmonic mean of 17.1."]}, "run_times": {"this_property": ["Our DFT code, r²SCAN single point with band energies, 3 runs (5 atoms, 512 k-points): from 10 s (bands at 89 k-points) to 17 s (bands at 320 k-points) on 4 vCPUs (AMD EPYC), summing to 41 s.", "BoltzTraP2, band interpolation and Boltzmann transport, 2 runs (5 atoms, 3 bands): 8 s (180 irreducible k-points) and 9 s (89 irreducible k-points) on 4 vCPUs (Intel Xeon).", "Together these used 3.9 vCPU-minutes."]}}